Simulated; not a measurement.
{"formula": "PbHg2S2I2", "space_group": "P4/mbm", "property": "band gap", "method": {"name": "HSE06, without phonons or spin–orbit coupling, but for the values that name the coupling", "program": "dft", "known_error": "In our tests on ten halides of Tl or Pb, HSE06 without spin–orbit coupling missed the measured gap by 0.3 eV on average, either way."}, "notes": ["The change that spin–orbit coupling makes to the gap is from HSE06 made self-consistent with it.", "HSE06's band edges weren't searched for again with the coupling, so its gap with that may really be narrower.", "In our tests on five halides of Tl or Pb, HSE06's gap with the coupling was 0.4 to 1.0 eV narrower than the measured one."], "caution": "The crystal's structure or ground state is in some doubt; see the notes after the results.", "values": {"band_gap_eV": 2.28, "gap_type": "indirect", "valence_top_at": "A", "conduction_bottom_at": "Γ", "least_direct_gap_eV": 2.39, "least_direct_gap_at": "Γ", "band_gap_with_spin_orbit_eV": 1.9, "gap_type_with_spin_orbit": "direct, or nearly so", "least_direct_gap_with_spin_orbit_eV": 1.9}, "structure": {"cell": {"a": 13.591, "c": 4.593}, "sites": [["Pb", "4g", 0.1339, 0.6339, 0], ["Hg", "8j", 0.0873, 0.1677, 0.5], ["S", "8j", 0.0743, 0.7627, 0.5], ["I", "2a", 0, 0, 0], ["I", "2c", 0, 0.5, 0.5], ["I", "4g", 0.3086, 0.8086, 0]], "relaxed_in": "r²SCAN+rVV10", "starting_structure": "a calculated one from the Materials Project"}, "ground_state": {"method": "r²SCAN+rVV10", "program": "dft", "energy_above_hull_meV_per_atom": 0, "band_gap_eV": 1.8, "band_gap_with_spin_orbit_eV": 1.44, "magnetic_order": "none"}, "notes_on_the_results": {"notes": ["The remaining notes are on the crystal's structure and ground state.", "The ground state's band edges weren't searched for again with spin–orbit coupling, so its gap with that may be too wide."]}, "run_times": {"this_property": ["HSE06 single point with band energies (28 atoms, 12 k-points, bands at 3 k-points): 69 s on 32 vCPUs (Intel Xeon).", "HSE06 single point with band energies (28 atoms, 4 k-points, bands at 1 k-point): 13 s on 16 vCPUs (AMD EPYC).", "HSE06+SOC single point with band energies (28 atoms, 4 k-points, bands at 1 k-point): 2.4 min on 32 vCPUs (Intel Xeon).", "Together these used 2.0 vCPU-hours."]}}